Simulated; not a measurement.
{"formula": "Cs4PbBr6", "space_group": "R-3c", "property": "the electronic and static permittivities, Born charges and optical vibrations at Γ", "method": {"name": "the dielectric response, starting from the crystal as relaxed in BLYP", "program": "our DFT code", "run_in": "BLYP", "as_run": ["Our DFT code calculated the response to a field and the vibrations at Γ by perturbation theory in BLYP, for the relaxed crystal."], "by_quantity": ["birefringence: BLYP, of the electrons alone, at long wavelengths; in size", "refractive index: BLYP, of the electrons alone, at long wavelengths"], "in_general": "Perturbation theory gives the electronic permittivity and, except in most magnets, the Born charges. Where it can't take the ground state's functional, another stands in. Harmonic vibrations give the ions' part. Against measurements, r²SCAN's electronic permittivity was typically 5% off (HSE06's 2%), at worst 31% high or 66% low, and the top frequency 3%. Across 120 crystals, r²SCAN's static permittivity was typically 4% off below 20, and 21% above. Our DFT code gives the electrons' response and force constants. A repeat uses VASP. Our own scripts take slopes where runs give only forces or Berry phases, impose symmetry and sum rules, find the modes, and apply Gonze and Lee's formulas."}, "notes": ["Our DFT code calculated the response to a field and the vibrations at Γ by perturbation theory in BLYP, for the relaxed crystal."], "caution": "Some of these results are doubtful; see the notes after them.", "values": {"electronic_permittivity": 2.82, "static_permittivity": 10.9, "refractive_index": 1.678, "birefringence": 0.015, "lowest_optical_vibration_at_Γ_in_cm⁻¹": 18, "highest_vibration_at_Γ_without_the_longitudinal_shift_in_cm⁻¹": 110, "highest_vibration_at_Γ_with_the_longitudinal_shift_in_cm⁻¹": 112}, "structure": {"cell": {"a": 14.495, "c": 17.94}, "sites": [["Cs", "6a", 0, 0, 0.25], ["Cs", "18e", 0.3733, 0, 0.25], ["Pb", "6b", 0, 0, 0], ["Br", "36f", 0.0297, 0.189, 0.399]], "relaxed_in": "BLYP", "starting_structure": "a measured one from the Crystallography Open Database"}, "notes_on_the_results": {"notes": ["Electronic permittivity ε∞, with the ions held: 2.80 in the plane of a and b and 2.85 along c, with a mean of 2.82. Well below the gap and above the vibrations, the mean gives a refractive index of 1.678, and the birefringence is 0.015, with the higher index for a field along c.", "Born charges in e, as means over directions: Cs1 +1.21 (principal values +0.92, +0.92 and +1.77), Cs2 +1.31 (principal values +1.09, +1.25 and +1.58), Pb +2.87, Br −1.33 (principal values −2.03, −1.02 and −0.95).", "Static permittivity, with the ions free and the cell held: 11.4 in the plane of a and b and 9.98 along c, with a mean of 10.9. Of the 8.11 that the ions add to the mean, 2.72 comes from the vibration at 43 cm⁻¹ (kinetic energy 64% Cs and 35% Br), 1.06 from that at 76 cm⁻¹ (53% Pb and 38% Br) and 1.04 from that at 69 cm⁻¹ (57% Br, 25% Pb and 18% Cs). The lowest vibration that adds 0.1 or more is at 26 cm⁻¹ (64% Cs, 18% Br and 18% Pb), and adds 0.79. The polar vibrations' mean frequency, weighted by what each adds and taken over inverse squares, is 42 cm⁻¹.", "Optical vibrations at Γ, without the longitudinal shift, run from 18 to 110 cm⁻¹, and number 63. The lowest one's kinetic energy is 63% Cs and 37% Br, and the highest one's 100% Br. With the field that a long polar wave brings, the highest frequency in any direction is 112 cm⁻¹, and that vibration's kinetic energy is 59% Br, 27% Pb and 14% Cs.", "The lowest frequency is too near zero to tell whether the crystal would distort, since for such a vibration a real one under 20 cm⁻¹ can't be told from an imaginary one."], "on_the_method": {"caveats": ["The lowest frequency is too near zero to tell whether the crystal would distort, since for such a vibration a real one under 20 cm⁻¹ can't be told from an imaginary one."]}}, "run_times": {"this_calculation": ["Our DFT code, BLYP DFPT Γ-point phonons, permittivity and Born charges with their ground state (22 atoms, 3×3×3 k-mesh, 3×3×3 k-mesh for the density and further k-points of its own for the field's response): 1.7 min on 16 vCPUs (Intel Xeon)."]}}